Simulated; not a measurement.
{"series": "surface segregation, as the strain changes (dopant: Pb; crystal: Si; face: (001)-2×1; cover: H)", "what_changes": "the strain", "about": "These values are gathered from the members' own records, and the series may have further members that aren't given here. A pair of members is compared in the methods that have both. The methods disagree on it if two put it in opposite orders, each by more than any stated margin, and it's otherwise too close to tell if one is within that margin. Signs are counted likewise. A percentage is null where the mean size is within the margin. Agreement between methods doesn't show that they're right.", "quantities": [{"quantity": "the segregation energy from a deep layer to the lowest site in the outermost layer of the atoms that it replaces, with any cover left in place, in eV", "methods_and_checks": ["Plane-wave PAW DFT on slabs in VASP 6.6.1, with no zero-point terms. The structures were relaxed with r²SCAN+rVV10, and any other method is a single point on those. This sort of step missed our check against measurements. Against 6 measured segregation enthalpies on Si(001) and Ge(001), r²SCAN+rVV10 was off by 0.29 eV on average (53% of their mean size), and too low in 4. On the same structures the error was 0.30 eV (53%) in HSE06-D3(BJ), 0.26 eV (47%) in rev-vdW-DF2, 0.28 eV (51%) in RPBE. Of 9 differences over 0.3 eV between those cases, r²SCAN+rVV10 had the right sign in 8, and was off by 0.39 eV (72%) on average. The references are all one laboratory's, from growth that may not have reached equilibrium, and no compound was checked. These checks, and any counts of repeated searches, are from calculations in our DFT code, another code. On our DFT code's structures for 81 cases, VASP's barriers and energies differed from that code's by a mean 0.016 eV in r²SCAN+rVV10 (1.4% of their mean size), by 0.009 eV or less in HSE06-D3(BJ) and RPBE (under 1%), and by 0.031 eV in rev-vdW-DF2 (3%). In the 38 quickest of 64 cases that were repeated whole, r²SCAN+rVV10's values differed by a median 0.013 eV (1%). But three of those searches ended with another path or site, and had values up to fourfold, or 1.5 eV, apart. RPBE has no dispersion term, so can put a state that dispersion binds, as it does a large adsorbed molecule, far too high. The methods' agreement is therefore also counted without it. "], "members": [{"member": "strained by −3.0% in its plane", "r²SCAN+rVV10": -0.27, "HSE06-D3(BJ)": -0.18, "rev-vdW-DF2": -0.32, "RPBE": -0.35}, {"member": "none", "r²SCAN+rVV10": -0.14, "HSE06-D3(BJ)": -0.03, "rev-vdW-DF2": -0.2, "RPBE": -0.24}], "agreement": {"margin": 0.03, "all methods but RPBE": {"on_each_member's_sign": {"agree": 1, "disagree": 0, "too_close_to_tell": 1}, "on_each_pair's_order": {"agree": 1, "disagree": 0}}, "all methods": {"on_each_member's_sign": {"agree": 1, "disagree": 0, "too_close_to_tell": 1}, "on_each_pair's_order": {"agree": 1, "disagree": 0}}, "HSE06-D3(BJ) against r²SCAN+rVV10": {"on_each_member's_sign": {"agree": 1, "disagree": 0, "too_close_to_tell": 1}, "on_each_pair's_order": {"agree": 1, "disagree": 0}, "mean_difference": 0.1, "mean_absolute_difference_as_percent_of_the_mean_size": 48.8, "mean_absolute_difference_in_changes_between_members_as_percent_of_their_mean_size": 15.4}, "rev-vdW-DF2 against r²SCAN+rVV10": {"on_each_member's_sign": {"agree": 2, "disagree": 0}, "on_each_pair's_order": {"agree": 1, "disagree": 0}, "mean_difference": -0.055, "mean_absolute_difference_as_percent_of_the_mean_size": 26.8, "mean_absolute_difference_in_changes_between_members_as_percent_of_their_mean_size": 7.7}, "RPBE against r²SCAN+rVV10": {"on_each_member's_sign": {"agree": 2, "disagree": 0}, "on_each_pair's_order": {"agree": 1, "disagree": 0}, "mean_difference": -0.09, "mean_absolute_difference_as_percent_of_the_mean_size": 43.9, "mean_absolute_difference_in_changes_between_members_as_percent_of_their_mean_size": 15.4}}}, {"quantity": "the segregation energy from a deep layer to the lowest site in the second outermost layer of the atoms that it replaces, with any cover left in place, in eV", "methods_and_checks": ["Plane-wave PAW DFT on slabs in VASP 6.6.1, with no zero-point terms. The structures were relaxed with r²SCAN+rVV10, and any other method is a single point on those. This sort of step missed our check against measurements. Against 6 measured segregation enthalpies on Si(001) and Ge(001), r²SCAN+rVV10 was off by 0.29 eV on average (53% of their mean size), and too low in 4. On the same structures the error was 0.30 eV (53%) in HSE06-D3(BJ), 0.26 eV (47%) in rev-vdW-DF2, 0.28 eV (51%) in RPBE. Of 9 differences over 0.3 eV between those cases, r²SCAN+rVV10 had the right sign in 8, and was off by 0.39 eV (72%) on average. The references are all one laboratory's, from growth that may not have reached equilibrium, and no compound was checked. These checks, and any counts of repeated searches, are from calculations in our DFT code, another code. On our DFT code's structures for 81 cases, VASP's barriers and energies differed from that code's by a mean 0.016 eV in r²SCAN+rVV10 (1.4% of their mean size), by 0.009 eV or less in HSE06-D3(BJ) and RPBE (under 1%), and by 0.031 eV in rev-vdW-DF2 (3%). In the 38 quickest of 64 cases that were repeated whole, r²SCAN+rVV10's values differed by a median 0.013 eV (1%). But three of those searches ended with another path or site, and had values up to fourfold, or 1.5 eV, apart. RPBE has no dispersion term, so can put a state that dispersion binds, as it does a large adsorbed molecule, far too high. The methods' agreement is therefore also counted without it. "], "members": [{"member": "strained by −3.0% in its plane", "r²SCAN+rVV10": -0.28, "HSE06-D3(BJ)": -0.2, "rev-vdW-DF2": -0.3, "RPBE": -0.29}, {"member": "none", "r²SCAN+rVV10": -0.27, "HSE06-D3(BJ)": -0.19, "rev-vdW-DF2": -0.3, "RPBE": -0.31}], "agreement": {"margin": 0.03, "all methods but RPBE": {"on_each_member's_sign": {"agree": 2, "disagree": 0}, "on_each_pair's_order": {"agree": 0, "disagree": 0, "too_close_to_tell": 1}}, "all methods": {"on_each_member's_sign": {"agree": 2, "disagree": 0}, "on_each_pair's_order": {"agree": 0, "disagree": 0, "too_close_to_tell": 1}}, "HSE06-D3(BJ) against r²SCAN+rVV10": {"on_each_member's_sign": {"agree": 2, "disagree": 0}, "on_each_pair's_order": {"agree": 0, "disagree": 0, "too_close_to_tell": 1}, "mean_difference": 0.08, "mean_absolute_difference_as_percent_of_the_mean_size": 29.1, "mean_absolute_difference_in_changes_between_members_as_percent_of_their_mean_size": null}, "rev-vdW-DF2 against r²SCAN+rVV10": {"on_each_member's_sign": {"agree": 2, "disagree": 0}, "on_each_pair's_order": {"agree": 0, "disagree": 0, "too_close_to_tell": 1}, "mean_difference": -0.025, "mean_absolute_difference_as_percent_of_the_mean_size": 9.1, "mean_absolute_difference_in_changes_between_members_as_percent_of_their_mean_size": null}, "RPBE against r²SCAN+rVV10": {"on_each_member's_sign": {"agree": 2, "disagree": 0}, "on_each_pair's_order": {"agree": 0, "disagree": 0, "too_close_to_tell": 1}, "mean_difference": -0.025, "mean_absolute_difference_as_percent_of_the_mean_size": 9.1, "mean_absolute_difference_in_changes_between_members_as_percent_of_their_mean_size": null}}}]}